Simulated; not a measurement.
{"formula": "EuZn2Sb2", "space_group": "P-3m1", "property": "magnetic ordering temperature, exchange couplings and magnons", "method": {"name": "r²SCAN+U (U = 5.4 eV on Eu) linear response, with a classical Monte Carlo", "program": "The DFT code and UppASD 6.0.2"}, "notes": ["These values belong to the calculated collinear order, which may well not be the real one, and another order would have others.", "The spins are turned slightly, with all the electrons free to relax, and the energy is mapped on E = −Σ J e·e over pairs of unit vectors, so a positive J favours parallel spins.", "The model leaves out anisotropy, which can hold a collinear order against a small gain.", "The Curie–Weiss temperature is much rougher than an ordering temperature, and can have the wrong sign where couplings compete.", "A coupling's neighbours are the number of such pairs that an atom of its first site has, on average.", "The values leave out spin–orbit coupling.", "The remaining notes are on the crystal's structure and ground state.", "r²SCAN can make the volume of a compound of divalent Eu 5% too small."], "caution": "Some of these results are doubtful; see the notes after them.", "values": {"curie_temperature_K": null, "mean_field_temperature_K": null, "curie_weiss_temperature_K": 0.7, "model_keeps_the_order": false, "magnon_bandwidth_meV": null, "mean_spins_with_what_they_induce_μB": {"Eu": 6.99}, "chief_couplings": [{"pair": "Eu–Eu", "distance_Å": 4.49, "neighbours": 6, "J_meV": 0.34}, {"pair": "Eu–Eu", "distance_Å": 7.42, "neighbours": 2, "J_meV": 0.1}, {"pair": "Eu–Eu", "distance_Å": 7.77, "neighbours": 6, "J_meV": -0.02}, {"pair": "Eu–Eu", "distance_Å": 8.67, "neighbours": 12, "J_meV": -0.03}, {"pair": "Eu–Eu", "distance_Å": 8.97, "neighbours": 6, "J_meV": 0.06}, {"pair": "Eu–Eu", "distance_Å": 10.75, "neighbours": 6, "J_meV": -0.35}, {"pair": "Eu–Eu", "distance_Å": 10.75, "neighbours": 6, "J_meV": 0.01}]}, "structure": {"cell": {"a": 4.486, "c": 7.425}, "sites": [["Eu", "1a", 0, 0, 0], ["Zn", "2d", "1/3", "2/3", 0.3622], ["Sb", "2d", "1/3", "2/3", 0.7348]], "relaxed_in": "r²SCAN+rVV10", "starting_structure": "a calculated one from the Materials Project"}, "measured": ["The measured magnetic order is antiferromagnetic, at 1.72 K, by magnetometry, on a single crystal (Sprague et al., arXiv:2407.14481, 2024).", "The measured Néel temperature is 13.3 K, by magnetic susceptibility, on a single crystal (Singh et al., arXiv:2402.05237, 2024).", "The measured Weiss temperature is 11.7 K, along c, by magnetic susceptibility, on a single crystal (Singh et al., arXiv:2402.05237, 2024).", "The measured Weiss temperature is 8.2 K, in the basal plane, from the magnetic susceptibility, on a single crystal (Sprague et al., arXiv:2407.14481, 2024).", "A real order can be non-collinear, or repeat over a longer distance than any of the few arrangements that are calculated.", "A measured Weiss temperature is the intercept of a fit, and depends on the range that is fitted and on the crystal field as well as on the exchange."], "ground_state": {"method": "r²SCAN+rVV10", "program": "dft", "energy_above_hull_meV_per_atom": 0, "magnetic_order": "ferromagnetic", "kind_of_order_is_decided_in_this_method": false}, "notes_on_the_results": {"notes": ["Europium's couplings are weak, so they can be sensitive to the PAW data, to the U, and to the orbitals on which that acts, which here are orthogonalised pseudo-atomic ones.", "In this calculation it is a metal.", "All of one atom's couplings add up to: Eu +0.18 meV. The model fades them out between 12 and 24 Å, and each sum is of the faded ones, though the chief couplings are given whole. Couplings that aren't listed change these sums markedly.", "Cooled in UppASD, the model ends in another collinear order, 2.0 meV per spin below this order. That gain is 95.7% of the cooled state's energy. In that state the Eu–Eu pairs at 8.67 Å that are parallel in this order have a mean cosine of −1.00, and the Eu–Eu pairs at 10.75 Å that are parallel in this order have a mean cosine of −1.00.", "In a classical Monte Carlo (UppASD) the cooled state orders at 14 K, against 16 K in mean field. Since that state isn't the collinear order that was calculated, neither of its temperatures is given as a value. Couplings from small turns may not hold so far from the calculated order, so they suggest only that turning some spins would lower it.", "The response is on a k-mesh of 847 points, with a smearing of 0.1 eV.", "A metal's distant couplings converge slowly. In our test on 142 metals of up to 16 atoms, by the force theorem, a k-mesh 1.5 times as fine, with the couplings faded out by 36 Å, changed the mean-field temperature by a median 1%. It changed those stiffnesses and magnon speeds that we would give as values by a median 3%, and one in ten by over 14%, and it reversed the order's stability against small turns in 9 of the metals.", "The remaining notes are on the crystal's structure and ground state.", "Learned potentials relaxed some other structures of this formula and put them higher, and DFT didn't calculate them, so one may still be lower.", "The magnetic order is undecided, since the lowest states are too close to rank with confidence.", "r²SCAN puts europium's filled 4f states too high, which often closes a gap, and then makes its magnetic order unreliable. In that functional the crystal's electrons nearly fill whole bands, so the real one may well be a semiconductor.", "r²SCAN+rVV10 can choose the wrong magnetic order in a metal."]}, "run_times": {"this_property": ["r²SCAN+U single point (5 atoms, 144 k-points, spin-polarised, light settings): 7 s on 4 vCPUs (AMD EPYC).", "r²SCAN+U single point with exchange couplings (5 atoms, 847 k-points, spin-polarised): 11 min on 8 vCPUs (Intel Xeon).", "UppASD, classical Heisenberg Monte Carlo temperature scan with the model's ground state (1 spin and 219 couplings per cell, supercells of some thousands of spins): 5.1 min on 2 vCPUs (AMD EPYC).", "Together these used 97 vCPU-minutes."]}}